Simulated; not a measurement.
{"formula": "MgZnTi2O6", "space_group": "C2/c", "property": "band gap", "method": {"name": "HSE06, without phonons or spin–orbit coupling, but for the values that name the coupling", "program": "dft"}, "notes": ["HSE06's band edges were sought on its k-mesh, at points where the ground state's bands lie at or near their edges, and where its own levels pointed to a narrower gap. So a place that symmetry doesn't fix is usually taken from those bands, and is only rough.", "Coordinates of k are in the reciprocal axes of the conventional cell."], "structure": {"cell": {"a": 9.753, "b": 9.07, "c": 5.322, "beta": 101.61}, "sites": [["Mg", "4e", 0, 0.0887, 0.25], ["Zn", "4e", 0, 0.7399, 0.25], ["Ti", "8f", 0.1934, 0.4064, 0.2951], ["O", "8f", 0.116, 0.2537, 0.1169], ["O", "8f", 0.1165, 0.0888, 0.6273], ["O", "8f", 0.134, 0.4249, 0.6058]], "relaxed_in": "r²SCAN", "starting_structure": "a calculated one from the Alexandria database"}, "values": {"band_gap_eV": 5.06, "gap_type": "indirect", "valence_top_at": "near k = (0.5, 0, −0.23)", "conduction_bottom_at": "zone-boundary point k = (1, 0, 0)", "least_direct_gap_eV": 5.16, "least_direct_gap_at": "near k = (0.53, 0.01, −0.08)", "band_gap_with_spin_orbit_eV": 5.06}, "ground_state": {"method": "r²SCAN", "program": "dft", "energy_above_hull_meV_per_atom": 102, "band_gap_eV": 3.78, "magnetic_order": "none"}, "notes_on_the_results": {"notes": ["Spin–orbit coupling doesn't change the gap in r²SCAN on this structure, and so is taken not to change HSE06's.", "The remaining notes are on the crystal's structure and ground state.", "Another structure of this formula, one from the Materials Project in space group R3, lies 97 meV per atom below the crystal."], "on_the_method": {"known_error": "In our tests on 35 oxides of early transition metals to which it gave over 4 eV, HSE06's gap was always wider than the measured one, mostly an edge of absorption, by 1.0 eV on average."}}, "run_times": {"this_property": ["HSE06 single point with band energies (20 atoms, 24 k-points, bands at 6 k-points): 14 s on 16 vCPUs (AMD EPYC).", "r²SCAN+SOC single point with band energies (20 atoms, 48 k-points, with a search for the band edges over many further k-points): 10 s on 16 vCPUs (AMD EPYC).", "Together these used 6.4 vCPU-minutes.", "Of these, the runs added for a study of the band edges with spin–orbit coupling (methods run: r²SCAN+SOC) used 2.7 vCPU-minutes.", "A calculation may also rest on runs that weren't added for it."]}}